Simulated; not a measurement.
{"formula": "C10H10Br4I2N2O2U", "space_group": "P-1", "property": "band gap", "method": {"name": "HSE06, without phonons or spin–orbit coupling, but for the values that name the coupling", "program": "dft", "known_error": ""}, "notes": ["HSE06's band edges were sought on its k-mesh, at points where the ground state's bands lie at or near their edges, and where its own levels pointed to a narrower gap. So a place that symmetry doesn't fix is usually taken from those bands, and is only rough.", "The change that spin–orbit coupling makes to the gap is from HSE06 made self-consistent with it.", "Coordinates of k are in the reciprocal axes of the conventional cell."], "values": {"band_gap_eV": 3.51, "gap_type": "indirect, but nearly direct", "valence_top_at": "near k = (0.33, 0.56, 0.06)", "conduction_bottom_at": "zone-boundary point k = (0.5, 0.5, 0)", "least_direct_gap_eV": 3.52, "least_direct_gap_at": "near k = (0.33, 0.56, 0.06)", "band_gap_with_spin_orbit_eV": 3.06, "gap_type_with_spin_orbit": "direct, or nearly so", "least_direct_gap_with_spin_orbit_eV": 3.06}, "structure": {"cell": {"a": 7.645, "b": 8.284, "c": 8.592, "alpha": 88.56, "beta": 72.62, "gamma": 72.34}, "sites": [["N", "2i", 0.2496, 0.3244, 0.2545], ["H", "2i", 0.0948, 0.5107, 0.1394], ["H", "2i", 0.0941, 0.1137, 0.5749], ["H", "2i", 0.2221, 0.5004, 0.6738], ["H", "2i", 0.3784, 0.3291, 0.1745], ["H", "2i", 0.3993, 0.1397, 0.3735], ["U", "1a", 0, 0, 0], ["C", "2i", 0.0863, 0.6969, 0.5374], ["C", "2i", 0.0892, 0.5813, 0.6577], ["C", "2i", 0.0835, 0.4261, 0.2375], ["C", "2i", 0.0884, 0.2022, 0.4803], ["C", "2i", 0.2568, 0.2151, 0.3722], ["O", "2i", 0.0335, 0.0256, 0.1921], ["I", "2i", 0.3436, 0.7257, 0.3879], ["Br", "2i", 0.2648, 0.1768, 0.8521], ["Br", "2i", 0.302, 0.6856, 0.9301]], "relaxed_in": "r²SCAN+rVV10", "starting_structure": "a measured one from the Crystallography Open Database"}, "ground_state": {"method": "r²SCAN+rVV10", "program": "dft", "energy_above_hull_meV_per_atom": 202, "band_gap_eV": 2.21, "band_gap_with_spin_orbit_eV": 1.89, "magnetic_order": "none"}, "notes_on_the_results": {"notes": ["At their nearest, the two edges' k-points lie 0.19 Å⁻¹ apart.", "A uranyl group also absorbs light from about 2.5 eV (Skrodzki et al., 2018, Sci. Rep. 8, 11629), by an excitation within the group, which a band gap leaves out.", "The remaining notes are on the crystal's structure and ground state.", "Its volume ends 5% smaller than in the measured structure from which it began. The calculation leaves out thermal and zero-point expansion."]}, "run_times": {"this_property": ["HSE06 single point with band energies, 2 runs (31 atoms): 2.7 min (12 k-points, bands at 3 k-points) and 7.3 min (18 k-points, bands at 7 k-points) on 16 vCPUs (Intel Xeon).", "HSE06+SOC single point with band energies (31 atoms, 12 k-points, bands at 3 k-points): 10 min on 32 vCPUs (Intel Xeon).", "Together these used 8.0 vCPU-hours."]}}